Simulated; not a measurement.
{"material": "amorphous SiO₂/largely crystalline HfO₂ with an oxide layer of 75% Te and 25% La", "family": "dipole layers between amorphous silica and largely crystalline hafnia", "design": {"dopant": "Te", "codopant": "La", "share": 25}, "added_cations_1e14_per_cm2": {"La": 1.81, "Te": 5.44}, "method": "Learned potentials made this structure. NEP89 quenched the two films, and PET-MAD relaxed them, and then, with every mass set to 25 u, melted the middle of the stack at 5000 K, held it at 3200 K for 4.5 ps, cooled it to 1400 K in 9 ps and then to 100 K, and relaxed it. r²SCAN at 500 eV (PAW, Γ point, dipole correction) then relaxed it for up to 12 steps, towards 0.12 eV/Å. Atoms tagged 0 stayed where the potentials put them, and those tagged 2 moved as one body. The undoped stacks' and crystalline oxides' values were calculated beforehand in the DFT code, with the same PAW files. A threshold shift is the vacuum step of a blank, which is the same stack with a layer of HfO₂, less this stack's.", "check_against_measurements": "This method missed its check: for six elements, differences between mean shifts were 0.32 V off, where 0.25 was allowed and predicting no change gives 0.44. That supports a large change's direction, and not its size. The other quantities are unchecked. No measured shift was compared for Te.", "limits": "There is no silicon channel, gate metal or fixed charge, and the layer was put at the interface by hand. The potentials have no explicit long-range electrostatics. PET-MAD's energies favour large dipoles more than r²SCAN's do, so it probably exaggerates differences between layers. The slab's free faces can set its gap. The melt's height is fixed by an assumed volume for each oxide, which the added thickness mostly repeats.", "note": "This is one small glass. Its step scatters from glass to glass by 0.6 to 1.2 V, depending on the layer, so only the mean of many is a prediction. A state's shares are as the DFT code divides it among the atoms, and another division would give other shares.", "zero_of_the_shifts": "The blank only adds HfO₂ to HfO₂, which should shift nothing, yet its vacuum step lies 0.26 ± 0.05 V from that of the stack with no layer, for an unknown cause. So the zero of these shifts is unsure by about that much, and those from the blank were mostly more negative than the measured ones.", "threshold_shift_of_all_cells_V": {"mean": -0.716, "standard_error": 0.081, "cells": 128, "mean_from_the_stack_with_no_layer": -0.451}, "r2SCAN": {"vacuum_step_hafnia_less_silica_eV": -1.936, "slab_gap_eV": 2.492, "highest_filled_state_shares": {"Si": 0.03, "O": 0.84, "Hf": 0.0, "Te": 0.11, "La": 0.02}, "lowest_empty_state_shares": {"Si": 0.01, "O": 0.42, "Hf": 0.01, "Te": 0.55, "La": 0.01}, "threshold_shift_V": 0.157, "largest_force_left_eV_per_angstrom": 0.056, "dopants": {"La": {"effective_coordination_number": 5.09, "oxygen_bond_angstrom": 2.403, "share_of_its_oxygens_on_Si": 0.58, "share_of_its_oxygens_on_Hf": 0.25}, "Te": {"effective_coordination_number": 3.45, "oxygen_bond_angstrom": 1.934, "share_of_its_oxygens_on_Si": 0.29, "share_of_its_oxygens_on_Hf": 0.62}}, "Si_O_Si_bridges": 42, "oxygens_on_one_Si": 12, "O_O_bonds": 0}, "structure_from_the_learned_potentials": {"cell_angstrom": [10.5, 10.5, 30.0], "elements": "Si O O Si O O O O O O O O O O Si O O O O Si O Si O Si O O O Si O O Si O Si Si O O O O O Si O O Si Si Si Si Si O O O O O O Si Si O O O Si Si Si Si O O O O O O Si Si O O O O O Hf O O Hf Hf O O O Hf Hf O Hf O Hf O O Hf O O O O O O O O O O Hf Hf O Hf O Hf Hf Hf O O Hf O O O O O O O O Hf O O O O O O Hf O O Hf O Hf Hf O Hf O Hf Hf Hf O O O Te Te La Te O La O O O O O Te O O O Te O Te O O O O O", "tags": "01100000110010110111111101010010011001101110101111100110110000110000011012222112121222122211122222122121112111112111221112112121122211112221212211111111111111111111111", "positions_angstrom": [[5.218, 5.362, 7.99], [9.928, 0.187, 12.886], [8.135, 5.493, 9.837], [4.324, 3.213, 6.101], [1.137, 1.319, 5.917], [6.629, 0.207, 6.119], [0.399, 10.289, 8.071], [4.559, 6.758, 7.431], [2.669, 4.933, 9.598], [7.338, 2.625, 10.549], [2.836, 3.386, 5.459], [2.194, 7.564, 6.647], [0.899, 8.174, 9.928], [7.838, 1.337, 8.237], [2.237, 3.306, 9.335], [0.156, 5.56, 9.777], [4.456, 1.588, 6.23], [9.011, 9.154, 9.666], [5.444, 7.99, 19.856], [4.55, 0.574, 17.328], [5.524, 5.643, 9.533], [4.572, 9.632, 9.399], [4.024, 10.285, 10.747], [8.217, 6.078, 11.327], [0.028, 6.51, 5.498], [9.124, 7.163, 18.628], [10.154, 7.907, 7.652], [2.891, 5.552, 11.091], [5.563, 3.87, 5.225], [4.366, 4.037, 7.524], [6.747, 2.129, 11.992], [4.326, 9.26, 6.278], [7.028, 4.199, 5.927], [9.405, 4.866, 9.058], [1.611, 6.352, 11.684], [3.38, 8.829, 8.643], [7.637, 2.713, 6.135], [5.625, 8.433, 9.872], [2.975, 9.615, 13.191], [1.472, 2.885, 6.196], [3.223, 4.292, 12.073], [9.492, 7.108, 11.48], [5.495, 6.94, 10.501], [0.607, 7.782, 6.329], [3.845, 2.844, 11.578], [0.201, 0.11, 6.45], [0.428, 6.846, 10.705], [7.104, 5.16, 14.5], [2.931, 0.948, 16.789], [4.275, 5.301, 18.752], [1.484, 0.229, 11.186], [1.792, 2.91, 7.787], [9.182, 0.542, 6.138], [8.2, 4.143, 13.741], [8.459, 2.049, 9.543], [9.522, 5.233, 7.548], [9.343, 3.277, 9.042], [3.627, 2.631, 9.973], [10.381, 8.952, 8.884], [7.81, 1.194, 6.635], [5.103, 0.162, 6.671], [3.623, 8.076, 7.218], [1.104, 2.88, 10.374], [9.418, 1.115, 10.489], [5.194, 0.178, 8.279], [0.514, 9.245, 5.614], [6.644, 5.122, 7.222], [0.252, 3.848, 5.722], [9.777, 5.136, 5.961], [2.95, 0.078, 11.938], [7.585, 2.734, 13.294], [8.309, 4.967, 5.239], [0.115, 4.599, 21.166], [5.408, 8.484, 22.95], [5.41, 5.765, 22.766], [1.912, 7.02, 24.348], [1.911, 5.766, 22.766], [3.768, 4.514, 21.08], [9.166, 6.15, 20.628], [5.406, 1.764, 24.339], [5.659, 2.549, 20.056], [3.656, 0.471, 24.704], [0.311, 1.626, 20.367], [7.157, 9.602, 23.236], [0.159, 4.357, 23.254], [1.906, 3.239, 22.957], [3.741, 3.362, 19.166], [7.155, 2.911, 24.773], [8.905, 1.764, 24.342], [8.908, 3.242, 22.961], [1.984, 6.897, 18.773], [5.236, 6.028, 20.532], [5.021, 10.232, 16.091], [7.157, 8.166, 24.77], [1.902, 0.516, 22.753], [8.912, 5.77, 22.772], [8.905, 0.517, 22.753], [1.91, 8.486, 22.95], [4.435, 4.908, 15.764], [0.156, 2.911, 24.775], [5.406, 0.513, 22.752], [4.91, 2.176, 17.582], [3.658, 4.354, 23.246], [1.901, 5.807, 20.614], [0.844, 8.651, 16.68], [3.545, 8.401, 19.246], [3.66, 8.168, 24.768], [0.276, 8.394, 18.473], [5.23, 0.643, 20.621], [2.975, 5.99, 17.131], [9.365, 9.839, 18.89], [3.678, 9.818, 21.117], [5.409, 7.018, 24.349], [5.366, 2.974, 12.07], [10.377, 2.873, 17.517], [3.476, 7.074, 20.847], [7.155, 0.47, 24.709], [3.662, 5.723, 24.721], [5.706, 7.357, 15.034], [1.814, 2.797, 14.931], [1.891, 9.601, 19.13], [3.659, 9.602, 23.232], [7.712, 7.57, 20.78], [8.443, 2.289, 19.856], [7.159, 5.723, 24.726], [3.211, 1.635, 12.445], [8.909, 8.489, 22.958], [0.131, 9.784, 21.215], [10.473, 3.311, 19.426], [5.409, 3.238, 22.954], [0.166, 5.723, 24.729], [1.905, 1.764, 24.34], [8.216, 7.829, 13.828], [1.843, 0.354, 20.686], [9.041, 0.368, 20.506], [4.086, 6.679, 11.271], [0.16, 9.604, 23.234], [0.154, 0.469, 24.709], [8.911, 7.021, 24.354], [0.477, 3.846, 15.974], [7.158, 4.356, 23.251], [1.131, 5.579, 16.482], [3.656, 2.912, 24.77], [0.163, 8.167, 24.768], [7.222, 3.658, 19.293], [7.264, 7.915, 18.94], [8.347, 9.495, 11.816], [7.572, 6.925, 15.246], [4.708, 10.309, 18.764], [2.774, 9.231, 15.454], [7.028, 4.652, 20.971], [3.801, 7.841, 17.33], [6.785, 6.852, 11.532], [2.812, 3.636, 17.21], [8.541, 4.921, 12.372], [0.269, 1.562, 11.849], [6.664, 6.102, 18.815], [6.7, 0.555, 12.061], [8.974, 4.671, 19.206], [4.52, 6.001, 14.243], [1.818, 4.142, 19.37], [3.523, 2.586, 15.781], [0.339, 7.131, 20.626], [7.075, 10.35, 20.882], [3.264, 1.726, 20.24], [9.447, 4.042, 14.725], [3.009, 6.848, 14.928]]}, "structure_after_r2SCAN": {"cell_angstrom": [10.5, 10.5, 30.0], "elements": "Si O O Si O O O O O O O O O O Si O O O O Si O Si O Si O O O Si O O Si O Si Si O O O O O Si O O Si Si Si Si Si O O O O O O Si Si O O O Si Si Si Si O O O O O O Si Si O O O O O Hf O O Hf Hf O O O Hf Hf O Hf O Hf O O Hf O O O O O O O O O O Hf Hf O Hf O Hf Hf Hf O O Hf O O O O O O O O Hf O O O O O O Hf O O Hf O Hf Hf O Hf O Hf Hf Hf O O O Te Te La Te O La O O O O O Te O O O Te O Te O O O O O", "tags": "01100000110010110111111101010010011001101110101111100110110000110000011012222112121222122211122222122121112111112111221112112121122211112221212211111111111111111111111", "positions_angstrom": [[5.218, 5.362, 7.99], [9.899, 0.178, 12.85], [8.119, 5.541, 9.814], [4.324, 3.213, 6.101], [1.137, 1.319, 5.917], [6.629, 0.207, 6.119], [0.399, 10.289, 8.071], [4.559, 6.758, 7.431], [2.644, 4.933, 9.604], [7.296, 2.612, 10.532], [2.836, 3.386, 5.459], [2.194, 7.564, 6.647], [0.896, 8.172, 9.93], [7.838, 1.337, 8.237], [2.217, 3.306, 9.331], [0.138, 5.566, 9.791], [4.456, 1.588, 6.23], [9.012, 9.146, 9.671], [5.292, 7.529, 19.739], [4.465, 0.111, 17.174], [5.505, 5.634, 9.538], [4.571, 9.627, 9.394], [4.007, 10.283, 10.732], [8.204, 6.084, 11.319], [0.028, 6.51, 5.498], [8.956, 6.69, 18.451], [10.154, 7.907, 7.652], [2.856, 5.542, 11.101], [5.563, 3.87, 5.225], [4.366, 4.037, 7.524], [6.699, 2.117, 11.968], [4.326, 9.26, 6.278], [7.028, 4.199, 5.927], [9.387, 4.886, 9.058], [1.588, 6.356, 11.696], [3.38, 8.829, 8.643], [7.637, 2.713, 6.135], [5.603, 8.415, 9.887], [2.909, 9.584, 13.144], [1.472, 2.885, 6.196], [3.16, 4.259, 12.073], [9.477, 7.112, 11.5], [5.475, 6.922, 10.518], [0.607, 7.782, 6.329], [3.813, 2.826, 11.557], [0.201, 0.11, 6.45], [0.408, 6.855, 10.714], [7.263, 5.081, 14.582], [2.862, 0.478, 16.573], [4.132, 4.827, 18.625], [1.455, 0.24, 11.158], [1.792, 2.91, 7.787], [9.182, 0.542, 6.138], [8.25, 4.077, 13.689], [8.439, 2.059, 9.541], [9.522, 5.233, 7.548], [9.317, 3.301, 9.071], [3.608, 2.626, 9.956], [10.381, 8.952, 8.884], [7.81, 1.194, 6.635], [5.103, 0.162, 6.671], [3.623, 8.076, 7.218], [1.091, 2.874, 10.374], [9.404, 1.124, 10.474], [5.194, 0.178, 8.279], [0.514, 9.245, 5.614], [6.644, 5.122, 7.222], [0.252, 3.848, 5.722], [9.777, 5.136, 5.961], [2.915, 0.064, 11.901], [7.534, 2.712, 13.263], [8.309, 4.967, 5.239], [-0.062, 4.129, 20.993], [5.219, 8.014, 22.79], [5.22, 5.295, 22.606], [1.722, 6.55, 24.187], [1.721, 5.296, 22.606], [3.578, 4.043, 20.93], [8.992, 5.689, 20.452], [5.217, 1.294, 24.179], [5.487, 2.089, 19.915], [3.467, 0.001, 24.544], [0.125, 1.139, 20.149], [6.968, 9.132, 23.076], [-0.031, 3.887, 23.093], [1.716, 2.77, 22.797], [3.576, 2.879, 18.995], [6.966, 2.442, 24.613], [8.716, 1.294, 24.181], [8.719, 2.773, 22.8], [1.864, 6.445, 18.618], [5.058, 5.561, 20.402], [5.001, 9.792, 15.954], [6.968, 7.696, 24.609], [1.712, 0.046, 22.592], [8.723, 5.301, 22.612], [8.716, 0.048, 22.592], [1.721, 8.017, 22.789], [4.487, 4.518, 15.698], [-0.033, 2.441, 24.615], [5.217, 0.044, 22.591], [4.783, 1.714, 17.445], [3.469, 3.884, 23.086], [1.738, 5.33, 20.444], [0.716, 8.193, 16.505], [3.381, 7.957, 19.128], [3.47, 7.698, 24.608], [0.136, 7.914, 18.282], [5.053, 0.19, 20.469], [2.941, 5.568, 16.976], [9.199, 9.354, 18.713], [3.492, 9.358, 20.958], [5.22, 6.548, 24.188], [5.329, 2.987, 12.057], [10.249, 2.482, 17.333], [3.307, 6.609, 20.713], [6.966, -0.0, 24.548], [3.472, 5.253, 24.56], [5.613, 7.086, 14.93], [1.772, 2.332, 14.756], [1.711, 9.132, 18.982], [3.47, 9.133, 23.072], [7.613, 7.188, 20.637], [8.264, 1.815, 19.663], [6.97, 5.253, 24.566], [3.209, 1.606, 12.424], [8.72, 8.019, 22.798], [-0.052, 9.318, 21.054], [10.306, 2.847, 19.245], [5.219, 2.769, 22.794], [-0.023, 5.254, 24.569], [1.716, 1.294, 24.18], [8.136, 7.81, 13.807], [1.654, -0.109, 20.527], [8.869, -0.115, 20.316], [4.078, 6.637, 11.307], [-0.029, 9.135, 23.074], [-0.036, -0.0, 24.549], [8.722, 6.551, 24.194], [0.487, 3.433, 15.828], [6.969, 3.887, 23.091], [1.12, 5.172, 16.332], [3.467, 2.442, 24.609], [-0.026, 7.697, 24.608], [7.048, 3.185, 19.129], [7.104, 7.47, 18.821], [8.296, 9.49, 11.804], [7.498, 6.922, 15.225], [4.541, 9.85, 18.617], [2.692, 8.766, 15.264], [6.844, 4.16, 20.821], [3.696, 7.424, 17.206], [6.763, 6.829, 11.546], [2.711, 3.166, 17.01], [8.526, 4.895, 12.331], [0.236, 1.554, 11.832], [6.529, 5.653, 18.755], [6.632, 0.544, 12.034], [8.785, 4.188, 19.051], [4.61, 5.581, 14.168], [1.657, 3.662, 19.199], [3.461, 2.11, 15.6], [0.171, 6.649, 20.449], [6.89, 9.903, 20.698], [3.076, 1.261, 20.062], [9.563, 3.813, 14.538], [3.033, 6.392, 14.744]]}, "run_times": ["melt and quench of 2 cells with the learned potential PET-MAD, 64 runs (167 atoms): 2,096 to 5,328 s each on 4 vCPUs (AMD EPYC, Intel Xeon).", "r²SCAN relaxation, 128 runs (167 atoms): 142 to 1,165 s each on 16 vCPUs (AMD EPYC, Intel Xeon).", "HSE06 single point, 4 runs (167 atoms): 651 to 1,505 s each on 16 vCPUs (AMD EPYC, Intel Xeon)."]}